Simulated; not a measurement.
{"formula": "Sr2Mg3InSn4", "space_group": "P-4m2", "property": "relaxed structure and formation energy", "method": {"name": "r²SCAN", "program": "dft", "known_error": "On alloys and other crystals with few anions or none in our tests, it missed measured formation enthalpies by 0.05 eV per atom and volumes by 1.5% on average. Its competing phases and elements may have used any of our builds. Put on one zero, their energies agreed within 0.13 meV per atom in nine of ten, but about one magnetic run in fifty ended in another state."}, "notes": ["A learned potential took the relaxation's first steps, and DFT finished it. No distortion of lower symmetry was looked for, except any that an order of spins or orbitals brings, so the crystal may be unstable against one.", "The values with spin–orbit coupling rest on a further run, with no atom moved. All the others leave it out.", "The hull is built from a list of measured and predicted phases of these elements, in the same method. Most of those were relaxed by a learned potential and then loosely by DFT, which in a few left the potential's cell as it was.", "The states at the Fermi level are averaged over about 0.1 eV.", "A label such as Mg1 counts that element's sites, in the structure's order.", "Our list of phases has no other structure of this formula, so none was compared.", "r²SCAN puts grey tin, the reference for Sn, about 0.1 eV per atom too far below white tin, the metal (against the real difference in Mehl et al., arXiv:2010.07168). So a metal's formation energy can be about 0.1 eV too high for each Sn atom, as our fit to measured intermetallics also finds, with a wide scatter. That changes its energy above the hull only where elemental Sn is a competing phase."], "values": {"formation_energy_eV_per_atom": -0.439, "energy_above_hull_meV_per_atom": 46, "cohesive_energy_eV_per_atom": 2.86, "band_gap_eV": 0.0, "states_at_fermi_level_per_eV_per_atom": 0.18, "unenhanced_sommerfeld_coefficient_mJ_per_K2_per_mol_of_atoms": 0.42, "density_g_per_cm3": 4.87, "volume_Å3_per_atom": 28.58, "magnetic_order": "none", "formation_energy_with_spin_orbit_eV_per_atom": -0.44, "band_gap_with_spin_orbit_eV": 0.0, "states_at_fermi_level_with_spin_orbit_per_eV_per_atom": 0.18, "dimensions_of_bonding": 3, "is_polar": false, "nearest_neighbours_Å": {"Mg–Sn": 2.77, "In–Sn": 2.96, "Sr–Mg": 3.7}, "neighbours": {"Sr": "6 Mg (4 at 3.70 and 2 at 3.99 Å), 8 Sn (4 at 3.71 and 4 at 3.77 Å) and 2 In at 3.99 Å", "Mg1": "4 Sn at 2.96 Å, 4 In at 3.47 Å and 4 Sr at 3.99 Å", "Mg2": "5 Sn (1 at 2.77 and 4 at 2.88 Å) and 4 Sr at 3.70 Å", "In": "4 Sn at 2.96 Å, 4 Mg at 3.47 Å and 4 Sr at 3.99 Å", "Sn1 and Sn2": "4 Mg at 2.88 Å, 4 Sn at 3.47 Å and 4 Sr at 3.71 Å [distorted cuboctahedron]", "Sn3": "3 Mg (1 at 2.77 and 2 at 2.96 Å), 2 In at 2.96 Å and 4 Sr at 3.77 Å"}, "lowest_mixture_of_other_formulas": [{"formula": "Mg2Sn", "space_group": "Fm-3m", "share_of_atoms": 0.3, "formation_energy_eV_per_atom": -0.26, "structure_is_from": "the Materials Project"}, {"formula": "SrInSn", "space_group": "P6_3/mmc", "share_of_atoms": 0.3, "formation_energy_eV_per_atom": -0.633, "structure_is_by_analogy": true}, {"formula": "SrMg2Sn2", "space_group": "I4/mmm", "share_of_atoms": 0.25, "formation_energy_eV_per_atom": -0.506, "structure_is_from": "OQMD"}, {"formula": "SrSn2", "space_group": "P6_3mc", "share_of_atoms": 0.15, "formation_energy_eV_per_atom": -0.604, "structure_is_by_analogy": true}], "energy_above_that_mixture_meV_per_atom": 46}, "structure": {"cell": {"a": 4.906, "c": 11.874}, "sites": [["Sr", "2g", 0, 0.5, 0.2651], ["Mg", "1a", 0, 0, 0], ["Mg", "2g", 0, 0.5, 0.627], ["In", "1b", 0.5, 0.5, 0], ["Sn", "1c", 0.5, 0.5, 0.5], ["Sn", "1d", 0, 0, 0.5], ["Sn", "2g", 0, 0.5, 0.8602]], "relaxed_in": "r²SCAN", "before_relaxation": {"source": "a calculated one from the Alexandria database", "space_group": "P-4m2", "cell": {"a": 4.915, "c": 12.036}, "sites": [["Sr", "2g", 0, 0.5, 0.2576], ["Mg", "1a", 0, 0, 0], ["Mg", "2g", 0, 0.5, 0.6307], ["In", "1b", 0.5, 0.5, 0], ["Sn", "1c", 0.5, 0.5, 0.5], ["Sn", "1d", 0, 0, 0.5], ["Sn", "2g", 0, 0.5, 0.8608]]}}, "notes_on_the_results": {"notes": ["The formation energy is relative to fcc Sr (ferromagnetic in r²SCAN, unlike the real metal; the moments lower that metal by about 8 meV per Sr atom), hcp Mg, tetragonal In and grey Sn.", "No moments survive from a start with parallel spins."]}, "run_times": {"relaxation_and_ground_state": ["The learned potential PET-MAD, first guess at the structure, which DFT may not use (10 atoms): 17 s on 4 vCPUs (AMD EPYC).", "r²SCAN single point, 4 runs (10 atoms): from 11 s (100 k-points, light settings) to 23 s (294 k-points) on 4 vCPUs (AMD EPYC), summing to 70 s.", "r²SCAN relaxation (10 atoms, 128 k-points, 4 steps): 11 s on 16 vCPUs (AMD EPYC).", "r²SCAN single point with band energies (10 atoms, 192 k-points, bands at 102 k-points): 13 s on 16 vCPUs (AMD EPYC).", "r²SCAN single point with density of states (10 atoms, 72 k-points, 576-point k-mesh for the density of states): 26 s on 4 vCPUs (AMD EPYC).", "r²SCAN+SOC single point with density of states (10 atoms, 72 k-points, 576-point k-mesh for the density of states): 35 s on 16 vCPUs (AMD EPYC).", "Together these used 23 vCPU-minutes."]}}